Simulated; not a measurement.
{"material": "amorphous SiO₂/largely crystalline HfO₂ with an oxide layer of 75% Mg and 25% Pr", "family": "dipole layers between amorphous silica and largely crystalline hafnia", "design": {"dopant": "Mg", "codopant": "Pr", "share": 25}, "added_cations_1e14_per_cm2": {"Mg": 5.44, "Pr": 1.81}, "method": "Learned potentials made this structure. NEP89 quenched the two films, and PET-MAD relaxed them, and then, with every mass set to 25 u, melted the middle of the stack at 5000 K, held it at 3200 K for 4.5 ps, cooled it to 1400 K in 9 ps and then to 100 K, and relaxed it. r²SCAN in our DFT code at 500 eV (PAW, Γ point, dipole correction) then relaxed it for up to 12 steps, towards 0.12 eV/Å. Atoms tagged 0 stayed where the potentials put them, and those tagged 2 moved as one body. The undoped stacks' and crystalline oxides' values were calculated beforehand in our DFT code, with the same PAW files. A threshold shift is the vacuum step of a blank, which is the same stack with a layer of HfO₂, less this stack's. The learned potential is poor for open 4f shells, so it melted La in place of Pr, and only the DFT relaxation tells the two apart. There Pr is trivalent, with its 4f electrons held in the core, so their levels are left out of the gap.", "check_against_measurements": "This method missed its check: for six elements, differences between mean shifts were 0.32 V off, where 0.25 was allowed and predicting no change gives 0.44. That supports a large change's direction, and not its size. The other quantities are unchecked. No measured shift was compared for Pr.", "limits": "There is no silicon channel, gate metal or fixed charge, and the layer was put at the interface by hand. The potentials have no explicit long-range electrostatics. PET-MAD's energies favour large dipoles more than r²SCAN's do, so it probably exaggerates differences between layers. The slab's free faces can set its gap. The melt's height is fixed by an assumed volume for each oxide, which the added thickness mostly repeats.", "note": "This is one small glass. Its step scatters from glass to glass by 0.6 to 1.2 V, depending on the layer, so only the mean of many is a prediction. A state's shares are as our DFT code divides it among the atoms, and another division would give other shares.", "caution": "Some of these results are doubtful; see the notes after them.", "zero_of_the_shifts": "The blank only adds HfO₂ to HfO₂, which should shift nothing, yet its vacuum step lies 0.26 ± 0.05 V from that of the stack with no layer, for an unknown cause. So the zero of these shifts is unsure by about that much, and those from the blank were mostly more negative than the measured ones.", "threshold_shift_of_all_cells_V": {"mean": -0.412, "standard_error": 0.072, "cells": 128, "mean_from_the_stack_with_no_layer": -0.147}, "r2SCAN": {"vacuum_step_hafnia_less_silica_eV": -0.629, "slab_gap_eV": 3.969, "highest_filled_state_shares": {"O": 0.95, "Si": 0.04, "Hf": 0.0, "Pr": 0.0, "Mg": 0.01}, "lowest_empty_state_shares": {"O": 0.59, "Si": 0.32, "Hf": 0.01, "Pr": 0.01, "Mg": 0.06}, "threshold_shift_V": -0.473, "largest_force_left_eV_per_angstrom": 0.492, "dopants": {"Mg": {"effective_coordination_number": 3.84, "oxygen_bond_angstrom": 1.989, "share_of_its_oxygens_on_Si": 0.71, "share_of_its_oxygens_on_Hf": 0.35}, "Pr": {"effective_coordination_number": 6.28, "oxygen_bond_angstrom": 2.476, "share_of_its_oxygens_on_Si": 0.5, "share_of_its_oxygens_on_Hf": 0.5}}, "Si_O_Si_bridges": 40, "oxygens_on_one_Si": 15, "O_O_bonds": 0}, "structure_from_the_learned_potentials": {"cell_angstrom": [10.5, 10.5, 28.0], "elements": "O Si O Si O O Si Si O Si O Si O O O O Si O O O O Si Si O O O Si O O O O O Si O O O O Si O O O O Si O O Si Si Si O O O Si O O Si O O O O O O Si Si O O O O O Si Si Si Si O O O O O Hf O Hf O Hf O O O O Hf O O O Hf O O O Hf Hf O O O O O Hf O O O Hf O O O O O Hf Hf Hf Hf Hf Hf O O Hf O O O O Hf Hf O Hf O O Hf O Hf O O O O Hf Hf Hf O O O O Pr Mg O O Mg O Mg O O O O Mg Mg O Mg O Pr", "tags": "11000111100000111010100001100110101010001001010000001100100111111111110012121112111122121221121111122122122212211212212221221212222211112212121111111111111111111", "positions_angstrom": [[2.427, 9.383, 14.645], [0.062, 3.268, 12.176], [5.775, 4.204, 5.42], [0.482, 7.724, 6.063], [7.397, 4.171, 7.43], [2.851, 3.754, 9.852], [6.922, 1.143, 10.583], [3.93, 9.306, 13.982], [6.008, 3.646, 15.627], [7.151, 4.893, 5.983], [1.87, 5.605, 8.298], [2.647, 4.184, 8.309], [4.549, 8.046, 6.321], [10.038, 4.964, 7.294], [6.954, 2.374, 9.501], [7.343, 5.371, 10.244], [6.376, 6.596, 9.724], [0.224, 9.252, 5.519], [7.597, 7.709, 9.61], [6.677, 8.81, 7.434], [8.042, 1.047, 11.674], [1.114, 0.074, 5.971], [10.056, 5.0, 5.663], [2.691, 8.866, 8.224], [0.391, 0.531, 7.34], [8.844, 6.392, 12.251], [2.869, 3.857, 11.49], [0.072, 7.45, 7.639], [1.223, 1.496, 5.19], [10.006, 5.948, 9.755], [10.292, 9.92, 12.022], [8.544, 4.627, 5.159], [2.098, 8.953, 9.682], [0.797, 4.043, 5.183], [3.261, 2.402, 12.095], [3.434, 2.932, 5.474], [6.793, 10.173, 9.759], [5.918, 7.465, 6.952], [4.088, 4.281, 7.573], [10.306, 6.548, 5.181], [5.163, 9.577, 14.983], [8.363, 1.619, 7.524], [0.286, 5.98, 8.319], [1.355, 4.262, 11.982], [2.669, 10.062, 6.025], [6.138, 2.015, 15.172], [9.507, 0.617, 8.147], [7.537, 9.067, 8.78], [5.611, 6.534, 8.244], [2.092, 7.518, 6.011], [8.942, 9.605, 8.252], [4.738, 3.371, 6.377], [0.617, 1.867, 11.6], [9.786, 1.025, 9.663], [7.131, 2.637, 7.914], [1.788, 3.089, 7.436], [9.345, 3.971, 11.332], [5.706, 2.26, 7.147], [6.842, 6.506, 6.015], [4.325, 7.97, 13.154], [5.488, 1.282, 11.353], [0.177, 0.502, 10.907], [7.901, 7.166, 13.433], [5.282, 7.148, 10.76], [3.855, 4.958, 12.095], [1.5, 10.348, 10.074], [5.878, 1.291, 16.636], [2.216, 7.8, 10.682], [4.448, 1.44, 12.567], [8.871, 5.454, 10.874], [1.808, 2.898, 5.799], [3.081, 8.616, 6.659], [0.384, 10.052, 17.165], [2.056, 9.008, 22.837], [7.266, 3.038, 18.392], [5.556, 9.006, 22.833], [5.717, 7.934, 18.428], [0.331, 6.666, 18.656], [7.509, 9.714, 17.029], [3.807, 2.609, 22.399], [0.275, 3.187, 18.54], [3.638, 1.162, 18.637], [9.119, 7.738, 18.126], [7.197, 5.54, 17.197], [3.809, 4.078, 21.008], [7.308, 4.077, 21.017], [5.649, 4.059, 17.681], [2.065, 6.565, 22.782], [0.579, 7.767, 16.067], [0.306, 4.081, 21.021], [7.306, 2.604, 22.404], [3.896, 7.85, 16.698], [5.574, 0.227, 18.974], [9.056, 6.564, 22.789], [3.877, 6.754, 18.525], [0.318, 1.148, 18.524], [3.908, 10.406, 12.753], [2.18, 6.482, 13.749], [2.018, 7.837, 18.49], [2.06, 3.757, 22.829], [7.31, 1.352, 20.818], [5.406, 9.463, 16.962], [3.814, 6.606, 20.823], [0.299, 1.355, 20.823], [2.182, 4.297, 15.59], [5.559, 5.196, 21.305], [0.304, 9.327, 21.023], [7.309, 6.605, 20.826], [9.028, 5.406, 19.214], [3.805, 9.326, 21.016], [9.054, 3.756, 22.837], [9.102, 3.901, 17.704], [2.108, 3.946, 17.533], [3.808, 7.858, 22.41], [2.085, 8.938, 16.738], [0.306, 7.86, 22.417], [9.056, 5.196, 21.313], [2.001, 0.176, 19.284], [5.558, 1.312, 22.769], [7.306, 7.857, 22.413], [3.805, 1.352, 20.817], [9.067, 0.209, 19.219], [7.308, 9.324, 21.019], [5.558, 6.562, 22.783], [9.357, 8.933, 16.26], [0.305, 2.608, 22.407], [4.009, 5.302, 17.144], [5.557, 10.44, 21.3], [0.308, 6.607, 20.831], [9.054, 9.008, 22.841], [2.055, 10.444, 21.306], [5.554, 3.754, 22.83], [7.379, 6.803, 18.728], [9.649, 10.178, 14.706], [3.6, 10.314, 17.17], [0.315, 5.301, 17.236], [2.054, 1.316, 22.774], [9.055, 10.444, 21.307], [7.462, 0.981, 18.31], [2.059, 5.197, 21.307], [5.585, 5.458, 19.205], [9.052, 1.314, 22.78], [4.974, 1.934, 14.017], [4.052, 3.098, 18.377], [0.387, 5.52, 14.702], [7.402, 5.079, 15.292], [10.241, 3.141, 13.726], [2.152, 5.381, 19.132], [3.409, 6.822, 11.82], [7.45, 8.635, 12.885], [9.258, 2.148, 15.122], [2.046, 1.922, 17.479], [9.138, 1.779, 17.17], [8.817, 7.354, 14.799], [7.517, 1.534, 14.523], [8.358, 10.445, 13.19], [0.7, 9.535, 13.68], [6.699, 6.166, 13.876], [5.788, 8.588, 11.931], [8.971, 4.075, 15.748], [3.971, 5.609, 14.586]]}, "structure_after_r2SCAN": {"cell_angstrom": [10.5, 10.5, 28.0], "elements": "O Si O Si O O Si Si O Si O Si O O O O Si O O O O Si Si O O O Si O O O O O Si O O O O Si O O O O Si O O Si Si Si O O O Si O O Si O O O O O O Si Si O O O O O Si Si Si Si O O O O O Hf O Hf O Hf O O O O Hf O O O Hf O O O Hf Hf O O O O O Hf O O O Hf O O O O O Hf Hf Hf Hf Hf Hf O O Hf O O O O Hf Hf O Hf O O Hf O Hf O O O O Hf Hf Hf O O O O Pr Mg O O Mg O Mg O O O O Mg Mg O Mg O Pr", "tags": "11000111100000111010100001100110101010001001010000001100100111111111110012121112111122121221121111122122122212211212212221221212222211112212121111111111111111111", "positions_angstrom": [[2.482, 9.448, 14.677], [0.105, 3.272, 12.023], [5.775, 4.204, 5.42], [0.482, 7.724, 6.063], [7.397, 4.171, 7.43], [2.901, 3.837, 9.863], [6.892, 1.14, 10.544], [3.908, 9.459, 13.894], [6.168, 3.638, 15.366], [7.151, 4.893, 5.983], [1.87, 5.605, 8.298], [2.647, 4.184, 8.309], [4.549, 8.046, 6.321], [10.038, 4.964, 7.294], [6.95, 2.4, 9.494], [7.339, 5.372, 10.233], [6.37, 6.601, 9.72], [0.224, 9.252, 5.519], [7.594, 7.713, 9.618], [6.677, 8.81, 7.434], [8.022, 1.044, 11.616], [1.114, 0.074, 5.971], [10.056, 5.0, 5.663], [2.691, 8.866, 8.224], [0.391, 0.531, 7.34], [8.948, 6.297, 12.218], [2.874, 4.01, 11.492], [0.072, 7.45, 7.639], [1.223, 1.496, 5.19], [10.004, 5.942, 9.736], [10.455, 9.902, 11.9], [8.544, 4.627, 5.159], [2.091, 9.049, 9.649], [0.797, 4.043, 5.183], [3.311, 2.593, 12.11], [3.434, 2.932, 5.474], [6.784, 10.196, 9.697], [5.918, 7.465, 6.952], [4.088, 4.281, 7.573], [10.306, 6.548, 5.181], [5.288, 9.663, 14.726], [8.363, 1.619, 7.524], [0.286, 5.98, 8.319], [1.32, 4.382, 11.909], [2.669, 10.062, 6.025], [6.296, 2.008, 14.961], [9.507, 0.617, 8.147], [7.537, 9.067, 8.78], [5.611, 6.534, 8.244], [2.092, 7.518, 6.011], [8.942, 9.605, 8.252], [4.738, 3.371, 6.377], [0.746, 1.934, 11.445], [9.812, 1.022, 9.652], [7.131, 2.637, 7.914], [1.788, 3.089, 7.436], [9.34, 3.908, 11.213], [5.706, 2.26, 7.147], [6.842, 6.506, 6.015], [4.263, 8.1, 13.05], [5.422, 1.266, 11.239], [0.302, 0.533, 10.835], [8.085, 7.194, 13.358], [5.28, 7.153, 10.748], [3.748, 5.173, 12.161], [1.637, 10.507, 9.964], [6.042, 1.329, 16.444], [2.035, 7.885, 10.63], [4.413, 1.496, 12.475], [8.878, 5.41, 10.815], [1.808, 2.898, 5.799], [3.081, 8.616, 6.659], [0.501, 10.189, 16.906], [2.264, 9.051, 22.526], [7.437, 3.097, 18.138], [5.764, 9.049, 22.522], [5.894, 7.959, 18.11], [0.526, 6.751, 18.213], [7.697, 9.786, 16.761], [4.015, 2.651, 22.088], [0.479, 3.252, 18.262], [3.865, 1.249, 18.36], [9.223, 7.825, 17.96], [7.364, 5.561, 16.908], [4.017, 4.121, 20.697], [7.516, 4.12, 20.706], [5.837, 4.092, 17.402], [2.273, 6.608, 22.47], [0.74, 7.757, 16.321], [0.514, 4.124, 20.709], [7.513, 2.647, 22.092], [3.986, 7.879, 16.418], [5.777, 0.261, 18.734], [9.263, 6.607, 22.477], [4.058, 6.789, 18.257], [0.502, 1.243, 18.275], [3.686, 10.543, 12.683], [1.888, 7.012, 13.53], [2.29, 7.916, 18.418], [2.268, 3.8, 22.518], [7.518, 1.394, 20.506], [5.633, 9.507, 16.691], [4.022, 6.649, 20.512], [0.506, 1.398, 20.511], [2.347, 4.473, 15.255], [5.767, 5.238, 20.994], [0.511, 9.369, 20.712], [7.517, 6.647, 20.515], [9.232, 5.452, 18.89], [4.012, 9.369, 20.705], [9.262, 3.798, 22.526], [9.277, 3.956, 17.424], [2.281, 3.998, 17.209], [4.015, 7.9, 22.099], [2.247, 9.15, 16.769], [0.514, 7.902, 22.106], [9.264, 5.239, 21.002], [2.211, 0.182, 18.922], [5.765, 1.355, 22.458], [7.514, 7.899, 22.102], [4.013, 1.394, 20.506], [9.267, 0.261, 18.933], [7.516, 9.366, 20.708], [5.765, 6.605, 22.472], [9.531, 8.998, 16.113], [0.512, 2.651, 22.096], [4.221, 5.35, 16.829], [5.765, 10.483, 20.989], [0.516, 6.65, 20.52], [9.262, 9.05, 22.53], [2.262, 10.486, 20.995], [5.761, 3.797, 22.519], [7.557, 6.822, 18.447], [9.872, 10.007, 14.468], [3.87, 10.377, 16.933], [0.458, 5.262, 16.88], [2.262, 1.359, 22.463], [9.262, 10.487, 20.996], [7.639, 1.054, 18.096], [2.267, 5.24, 20.996], [5.762, 5.49, 18.913], [9.26, 1.356, 22.469], [5.095, 1.898, 13.876], [4.216, 3.176, 18.093], [0.41, 5.459, 14.416], [7.473, 5.039, 15.018], [10.357, 3.124, 13.577], [2.341, 5.413, 18.765], [3.202, 6.982, 11.799], [7.659, 8.634, 12.756], [9.394, 2.123, 14.942], [2.248, 1.978, 17.174], [9.318, 1.85, 16.943], [9.119, 7.324, 14.633], [7.677, 1.492, 14.349], [8.577, 10.418, 13.036], [0.855, 8.884, 13.435], [6.776, 6.35, 13.823], [5.901, 8.46, 12.002], [9.064, 4.093, 15.47], [3.928, 6.041, 14.541]]}, "notes_on_the_results": {"known_limit": "Where our DFT code holds a lanthanide's 4f shell in the core, it uses pslibrary's PAW files with an added f projector. That projector was set by agreement with VASP, so a repeat in VASP isn't wholly independent. "}, "run_times": ["melt and quench of 2 cells with the learned potential PET-MAD, 64 runs (161 atoms): 2,188 to 4,863 s each on 4 vCPUs (AMD EPYC, Intel Xeon).", "r²SCAN relaxation in our DFT code, 128 runs (161 atoms): 121 to 919 s each on 16 vCPUs (AMD EPYC, Intel Xeon).", "HSE06 single point in our DFT code, 4 runs (161 atoms): 596 to 662 s each on 16 vCPUs (AMD EPYC)."]}